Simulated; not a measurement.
{"formula": "K2MgV2O7", "space_group": "P4_2/mnm", "property": "spin–orbit splittings at the band edges", "method": {"name": "r²SCAN with spin–orbit coupling", "program": "dft", "known_error": "In our tests on 11 semiconductors with no atom heavier than tellurium, r²SCAN's split-off energies were typically 5% under the measured ones (in Carrier and Wei, arXiv:cond-mat/0403409), while its gaps are usually too narrow, and its spin splittings have had only one test against measurement (Sakano et al., arXiv:1205.3005)."}, "notes": ["The bands, and so the gap, were made self-consistent with spin–orbit coupling, with no atom moved.", "The crystal has an inversion, which with time reversal keeps every level twofold, so no band's spins are split.", "Coordinates of k are in the reciprocal axes of the conventional cell.", "The remaining notes are on the crystal's structure and ground state.", "In a chromate or an alkali metal's vanadate, the gap in r²SCAN can be too wide, as four were by 15 to 23% in our tests."], "structure": {"cell": {"a": 8.368, "c": 11.354}, "sites": [["K", "4f", 0.1459, 0.1459, 0], ["K", "4g", 0.3189, 0.6811, 0], ["Mg", "4d", 0, 0.5, 0.25], ["V", "8j", 0.3579, 0.3579, 0.2114], ["O", "4e", 0, 0, 0.3457], ["O", "8j", 0.359, 0.359, 0.3565], ["O", "16k", 0.0891, 0.676, 0.3433]], "relaxed_in": "r²SCAN", "starting_structure": "a measured one from the Crystallography Open Database"}, "values": {"r²SCAN_gap_without_the_coupling_eV": 4.06, "r²SCAN_gap_with_the_coupling_eV": 4.06, "valence_top_at": "Γ", "conduction_bottom_at": "near k = (0.25, 0, 0)", "valence_spin_splitting_meV": 0, "valence_spin_splitting_coefficient_α_eV_Å": 0, "conduction_spin_splitting_meV": 0, "conduction_spin_splitting_coefficient_α_eV_Å": 0}, "ground_state": {"method": "r²SCAN", "program": "dft", "energy_above_hull_meV_per_atom": 0, "magnetic_order": "none"}, "notes_on_the_results": {"notes": ["Without the coupling, neither edge is a threefold level that lies clear of the other bands, so no split-off energy is given."]}, "run_times": {"this_property": ["r²SCAN+SOC single point with band energies (48 atoms, 18 k-points, with a search for the band edges over many further k-points): 45 s on 16 vCPUs (AMD EPYC)."]}}